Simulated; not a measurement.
{"formula": "ScTi2N", "space_group": "Cmmm", "property": "surface energy and work function", "of": {"face": "(1 1 0)", "termination": "half a plane of Sc, with Ti at 1.38 Å beneath it as cut"}, "method": {"name": "r²SCAN on a slab", "program": "dft", "known_error": "In our r²SCAN tests, work functions were 0.2 eV too low on average and up to 0.7 (37 faces of 16 crystals), and five elements' mean surface energies within 21% of measurement; compounds' are untested."}, "notes": ["The surface stress is rough: in our test on one face of a metal, it went from 0.8 to 1.9 N/m with the mesh and the thickness.", "The cut leaves half of one plane on each side, and a face that ends in a whole plane can have very different values.", "The cut breaks 40.2 Sc–Ti (3.08 to 3.33 Å), 6.7 Sc–N (2.29 Å) and 6.7 Ti–Ti (2.79 Å) bonds per nm², for the two new faces together.", "The slab is bare and stoichiometric. A learned potential (PET-OMat) chose its cut and starting positions, from which r²SCAN relaxed it. A reconstruction may have been missed, and no other thickness was tried."], "structure": {"cell": {"a": 4.588, "b": 8.675, "c": 3.039}, "sites": [["Sc", "2a", 0, 0, 0], ["Ti", "4j", 0, 0.3415, 0.5], ["N", "2b", 0.5, 0, 0]], "relaxed_in": "r²SCAN", "starting_structure": "a calculated one from the Alexandria database", "slab": {"atoms": 32, "thickness_A": 16.2, "surface_cell": {"a": 3.04, "b": 9.81, "gamma": 90.0}}}, "values": {"surface_energy_J_per_m2": 2.07, "work_function_eV": 3.62, "tensile_surface_stress_averaged_over_directions_N_per_m": 0.8, "outer_atoms_move_out_from_slab_middle_A": {"Sc": -0.19}}, "ground_state": {"method": "r²SCAN", "program": "dft", "energy_above_hull_meV_per_atom": 77, "magnetic_order": "none"}, "notes_on_the_results": {"notes": ["Another cut of this face gives 1.99 J/m², as the mean of its two sides."]}, "run_times": {"this_property": ["The learned potential PET-OMat, first guess at the structure, which DFT may not use (4 atoms): 12 s on 4 vCPUs (Intel Xeon).", "The learned potential PET-OMat, screening and relaxations of candidate slabs, 3 runs (at most 112 atoms): from 21 s (1 face) to 2.5 min (12 faces) on 16 vCPUs, summing to 3.4 min.", "r²SCAN relaxation in a fixed cell, 3 runs (cell with vacuum, 4 steps): from 16 s (16 atoms, 96 k-points) to 40 s (32 atoms, 48 k-points) on 16 vCPUs (AMD EPYC), summing to 85 s.", "r²SCAN relaxation in a fixed cell (16 atoms, 96 k-points, cell with vacuum, 5 steps): 64 s on 4 vCPUs (Intel Xeon 6975P-C).", "r²SCAN single point, 5 runs: from 15 s (8 atoms, 1,728 k-points) to 49 s (32 atoms, 108 k-points, cell with vacuum) on 16 vCPUs (AMD EPYC), summing to 2.2 min.", "r²SCAN single point, 3 runs (4 atoms): from 35 s (3,240 k-points) to 63 s (3,654 k-points) on 4 vCPUs (Intel Xeon), summing to 2.4 min.", "Together these used 2.1 vCPU-hours.", "These runs were for 4 cuts of its faces together."]}}